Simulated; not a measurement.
{"formula": "Mo0.361W0.639Se2", "space_group": "P6_3/mmc", "property": "random alloy", "of": {"alloy": "Mo1-xWxSe2", "x": 0.639}, "method": {"name": "r²SCAN+rVV10 on a special quasirandom cell of 108 atoms, at 0 K and without the entropy of mixing; the gap is HSE06's without spin–orbit coupling, self-consistent on one k-point, plus what a dense mesh adds in the end members, and with degenerate band edges averaged", "program": "The DFT code, and icet 4.0 for the arrangement", "known_error": "In our tests on 150 semiconductors to which it gave 1 to 4 eV, HSE06 missed the measured gap by 0.3 eV on average, and was up to about 1 eV too narrow in ionic ones; in 15 alloys, mostly of tetrahedral semiconductors, its bowing was 0.2 eV off on average."}, "notes": ["The distances are means over each shared site's 6 nearest atoms.", "The formation energy is relative to bcc W, bcc Mo and trigonal Se.", "Our list of phases has no other structure of this formula, so none was compared.", "Coordinates of k are in the reciprocal axes of the conventional cell."], "values": {"band_gap_eV": 1.45, "band_gap_with_spin_orbit_eV": 1.41, "gap_type": "indirect", "valence_top_at": "Γ", "conduction_bottom_at": "near k = (0.18, 0.18, 0)", "least_direct_gap_eV": 1.87, "gaps_to_the_conduction_edge_at_other_points_eV": {"K": 1.65}, "bowing_at_this_x_eV": 0.04, "end_members_gaps_in_this_structure_eV": {"MoSe2": 1.39, "WSe2": 1.5}, "mixing_energy_meV_per_atom": -1.1, "interaction_parameter_eV_per_shared_site": -0.014, "formation_energy_eV_per_atom": -0.666, "density_g_per_cm3": 8.31, "volume_Å3_per_atom": 20.66, "volume_above_vegards_law_percent": 0.0, "mean_nearest_neighbour_distances_Å": {"Mo–Se": 2.53, "W–Se": 2.53}}, "structure": {"cell": {"a": 3.303, "c": 13.119}, "sites": [[{"Mo": 0.361, "W": 0.639}, "2c", "1/3", "2/3", 0.25], ["Se", "4f", "1/3", "2/3", 0.6233]], "relaxed_in": "r²SCAN+rVV10", "starting_structure": "one between the relaxed MoSe2 and WSe2, both begun in the structure of MoSe2, which is a calculated one from the Materials Project"}, "ground_state": {"method": "r²SCAN+rVV10", "program": "dft", "energy_above_hull_meV_per_atom": 0}, "notes_on_the_results": {"notes": ["The gap with spin–orbit coupling is HSE06's, less the 0.04 eV that the coupling takes from r²SCAN+rVV10's gap in this cell.", "The structure is the supercell's average, in MoSe2's symmetry, and the atoms lie up to 0.01 Å from its sites. A learned potential took the relaxation's first steps, and DFT finished it."]}, "run_times": {"this_property": ["r²SCAN+rVV10 single point, 4 runs (6 atoms): from 15 s (144 k-points) to 26 s (98 k-points, spin-polarised) on 4 vCPUs, summing to 76 s.", "r²SCAN+rVV10 relaxation, 6 runs (6 atoms): from 12 s (98 k-points, 2 steps) to 2.2 min (98 k-points, 12 steps) on 4 vCPUs, summing to 4.8 min.", "r²SCAN+rVV10 relaxation (108 atoms, 2×2×2 k-mesh, 6 steps): 31 min on 16 vCPUs (AMD EPYC).", "r²SCAN+rVV10 single point with band energies, 7 runs (6 atoms): from 7 s (300 k-points, bands at 8 k-points) to 14 s (98 k-points, bands at 70 k-points) on 4 vCPUs, summing to 73 s.", "r²SCAN+rVV10 single point with band energies (108 atoms, 1 k-point, bands at 5 k-points): 13 min on 16 vCPUs (Intel Xeon).", "The learned potential PET-MAD, first guess at the structure, which DFT may not use (6 atoms): 13 s on 4 vCPUs (Intel Xeon).", "The learned potential PET-MAD, relaxations of the shaken end members, with the choice of their supercell (108 atoms): 33 s on 4 vCPUs (Intel Xeon).", "HSE06 single point with band energies, 4 runs (6 atoms, bands at 3 k-points): from 32 s to 64 s (both of those: 128 k-points) on 16 vCPUs, summing to 3.1 min.", "icet and the learned potential PET-MAD, search for a special quasirandom structure, and its relaxation to start DFT from (108 atoms): 28 s on 4 vCPUs (Intel Xeon).", "r²SCAN+rVV10+SOC single point with band energies, 2 runs (6 atoms, 18 k-points, bands at 3 k-points): 32 to 45 s each on 4 vCPUs.", "r²SCAN+rVV10+SOC single point with band energies (108 atoms, 1 k-point, bands at 2 k-points): 30 min on 32 vCPUs (AMD EPYC).", "HSE06 single point with unfolded bands (108 atoms, 1 k-point, bands at 3 k-points): 39 min on 32 vCPUs (AMD EPYC).", "Together these used 50 vCPU-hours.", "Its runs, timed or not, include those on its pure end members."]}}